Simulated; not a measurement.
{"formula": "Cs2RhBr6", "space_group": "Fm-3m", "property": "Bader charges", "method": {"name": "r²SCAN+rVV10, with Bader's analysis of the density", "program": "our DFT code", "known_error": "In our tests on over 100 crystals, our DFT code's and VASP's mean charges of an element differed by 0.01 e in the median, and by about 0.3 e at most, in perchlorates, where our DFT code's match a calculation with all the electrons."}, "notes": ["A Bader charge is not an oxidation state: in a salt it's usually smaller, and in an alloy it also counts how the atoms share the space.", "Our own script averages the atoms' charges, and gives any maximum of the density on a bond between two like atoms of a non-metal or metalloid to those atoms.", "Electrons between the atoms, as in an electride, count as an atom's unless the density has a maximum there.", "The remaining notes are on the crystal's structure and ground state.", "Without a U, r²SCAN+rVV10 can turn an insulating oxide or halide with moments into a metal.", "r²SCAN+rVV10 can give a metal moments that are too large, or that the real one lacks, and can choose the wrong order."], "caution": "The crystal's structure or ground state is in some doubt; see the notes after the results.", "values": {"mean_charges_e": {"Cs": 0.84, "Rh": 0.85, "Br": -0.42}, "mean_basin_volumes_Å3": {"Cs": 35.3, "Rh": 14.2, "Br": 34.4}}, "structure": {"cell": {"a": 10.533}, "sites": [["Cs", "8c", 0.25, 0.25, 0.25], ["Rh", "4a", 0, 0, 0], ["Br", "24e", 0.2361, 0, 0]], "relaxed_in": "r²SCAN+rVV10", "starting_structure": "a calculated one, made by putting other elements into a structure from the Materials Project or the Crystallography Open Database and relaxing it with the learned potential PET-OMat"}, "ground_state": {"method": "r²SCAN+rVV10", "program": "our DFT code", "energy_above_hull_meV_per_atom": 20, "magnetic_order": "ferromagnetic", "kind_of_order_is_decided_in_this_method": false}, "notes_on_the_results": {"notes": ["The remaining notes are on the crystal's structure and ground state.", "A distortion to a lower symmetry strains the crystal by up to 0.3% and shifts atoms by up to 0.02 Å, which is averaged out in the structure that is given.", "The ground state leaves out spin–orbit coupling, which is strong on Rh, and can change or remove the moments, and with them the order and any gap."]}, "run_times": {"this_property": ["Our DFT code, r²SCAN+rVV10 single point with Bader charges (18 atoms, 256 k-points, spin-polarised): 4.5 min on 16 vCPUs (AMD EPYC)."]}}